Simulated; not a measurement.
{"formula": "MgNbNiIr", "space_group": "F-43m", "property": "Bader charges", "method": {"name": "r²SCAN, with Bader's analysis of the density", "program": "our DFT code", "known_error": "In our tests on over 100 crystals, our DFT code's and VASP's mean charges of an element differed by 0.01 e in the median, and by about 0.3 e at most, in perchlorates, where our DFT code's match a calculation with all the electrons."}, "notes": ["A Bader charge is not an oxidation state: in a salt it's usually smaller, and in an alloy it also counts how the atoms share the space.", "Our own script averages the atoms' charges, and gives any maximum of the density on a bond between two like atoms of a non-metal or metalloid to those atoms.", "Electrons between the atoms, as in an electride, count as an atom's unless the density has a maximum there.", "The values leave out spin–orbit coupling.", "The remaining notes are on the crystal's structure and ground state.", "r²SCAN can give a metal moments that are too large, or that the real one lacks, and can choose the wrong order."], "values": {"mean_charges_e": {"Mg": 1.6, "Nb": 1.26, "Ni": -0.63, "Ir": -2.24}, "mean_basin_volumes_Å3": {"Mg": 4.9, "Nb": 13.7, "Ni": 15.4, "Ir": 25.6}}, "structure": {"cell": {"a": 6.198}, "sites": [["Mg", "4a", 0, 0, 0], ["Nb", "4b", 0.5, 0.5, 0.5], ["Ni", "4c", 0.25, 0.25, 0.25], ["Ir", "4d", 0.75, 0.75, 0.75]], "relaxed_in": "r²SCAN", "starting_structure": "a calculated one from the Alexandria database"}, "ground_state": {"method": "r²SCAN", "program": "our DFT code", "energy_above_hull_meV_per_atom": 37, "magnetic_order": "antiferromagnetic"}, "run_times": {"this_property": ["Our DFT code, r²SCAN single point with Bader charges (8 atoms, 392 k-points, spin-polarised): 38 s on 4 vCPUs (AMD EPYC)."]}}